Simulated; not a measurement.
{"property": "capture of carriers at a defect's level", "host": "β-Ga₂O₃", "formula": "Ga2O3", "space_group": "C2/m", "defect": "Ge on a site of Ga next to a vacancy of Ga", "symbol": "Ge_Ga–v_Ga", "level": "(0/-1)", "lies_on": "site 1 of Ga's 2 kinds (4 O at a mean 1.84 Å in the crystal) and site 1 of Ga's 2 kinds (4 O at a mean 1.84 Å in the crystal)", "method": "Every value is calculated by DFT, and not measured, in our plane-wave PAW DFT code. Each is under its method's name: the screened hybrid HSE06; DD-r²SCAN, which is r²SCAN with a share of 1/ε∞ = 0.265 of unscreened exact exchange; the middle-range hybrid HISS; or plain r²SCAN, whose gap is too narrow. The cell has 170 sites, on r²SCAN's lattice, with one mean-value k-point and smooth cutoffs centred on 510 eV (HSE06 and HISS) and 540 eV (DD-r²SCAN and r²SCAN). Each charge's start came from a search of many sites, shapes and spins in r²SCAN and HSE06, on an earlier build, or from further HSE06 relaxations that bettered it. HSE06 relaxed those starts. To find two states that a downhill path joins, one charge's structure is then given the other charge and relaxed. Each method relaxed both states at those spins, and followed each along the line through the minima, with closed shells kept unpolarised. Lower electronic states were searched for at both minima's structures, and not at the other points. The points take a looser SCF tolerance than the default, which moved a test's energy by under 0.2 meV. Where the carrier leaves its orbital on the defect, the difference of the two curves is extended as a straight line. Levels have Kumagai and Oba's correction (Phys. Rev. B 89, 195205), and count from that method's own band edges. The ions beyond the cell are added, as a second vibration that a point charge displaces, to the relaxation energies, Huang–Rhys factors, light, barriers and cross-sections. Cross-sections follow Alkauskas, Yan and Van de Walle (Phys. Rev. B 90, 075202), on each method's anharmonic curves. All take HSE06's electron–phonon coupling with the bands within 26 meV of the edge, uncorrected for the cell's charge, and a point charge's Sommerfeld factor at HSE06's harmonic mean mass. That analysis is by our own code. There is no spin–orbit coupling, dispersion term, vibrational entropy or narrowing of the gap by vibrations.", "lab_check": {"result": "This kind missed most of the marks that were set before it was compared with measurements. Only its levels passed. The figures are HSE06's, mostly for Si, Ge and GaN, and no gate oxide or silicon nitride was checked.", "levels": "Passed in HSE06 and DD-r²SCAN, and missed in the other two. 55 of 57 were found, and missed by 0.13 eV on average (10% of the gap), and by up to 0.67. DD-r²SCAN's missed by 0.13, HISS's by 0.18 and r²SCAN's by 0.28. Differences within a host missed by 0.14 eV, which is 90% of their mean size, though those over 0.2 eV had the right sign in 93% of pairs. The only three in oxides (Ga₂O₃ and ZnO) were all about 0.4 eV too shallow (34 to 71% of their depth). HSE06's gaps of GaN and AlN are 8% too narrow, and the other hybrids' 5 to 16% too wide. Oxides' gaps may be further off.", "relaxation_energies": "Missed. 20 were too large by 0.17 eV on average (53% of the measured mean), as an offset and not a factor, and the other hybrids' were larger still. In GaN about 0.07 eV of that comes from how the measured ones are defined. Changes within a host were good to 28%, and those over 0.1 eV had the right sign in 96% of pairs. Ten phonon energies were 37% too low, largely as they leave out the ions beyond the cell.", "light": "Missed. All 16 energies were too low, by 0.45 eV on average (17%; DD-r²SCAN's missed by 12% and HISS's by 11%) and by up to 1.3 in ZnO, though changes over 0.2 eV within a host all had the right sign. Ten widths in GaN were within 11% on average, but their order was unreliable.", "cross_sections": "Missed badly. 30 of 44 got a value. The 16 that release under three times their relaxation energy were off by a median factor of 10, and by up to 10⁵. The other 14 were off by a median factor of about 6,000, and by up to 10¹⁰ or more, nearly all too low, as were all 7 at attractive centres.", "barriers": "Missed. The cross-sections' own had a value for only 11, which missed by 0.02 eV on average, or as much as their size. Of the 16 classical barriers on the curves, 8 were under 0.1 eV, and the rest were 0.12 to 2.3 eV. So a high barrier or a small cross-section here doesn't show that the real capture is slow."}, "known_error": "A random sample, of 69 levels of 25 defects, was repeated in HSE06 in a cell about twice as large, at one k-point. In gaps over 2 eV the levels moved by 0.3% of the gap on average, the relaxation energies by 1.5% of their mean and the barriers by 5% of theirs. In narrower gaps those were 1.3%, 7% and 27%, the last mostly in a few cases. Cross-sections typically moved under twofold, but at worst by over 10⁵ (in Ge). By the later, fuller set of those repeats, about one in nine distances between the minima, and one in seven Huang–Rhys factors, moved by 10% or more. Searching 26 crossings in all coordinates changed their barriers by about 20% of their mean, and lowered 5 by over 0.1 eV. In a small cell, VASP's HSE06 repeated 172 sums of the two relaxation energies to 0.3% of their mean in the wider gaps, and to 0.5% in the narrower. In one more it ended in another electronic state, and was 55% higher. A barrier that rests on an extended curve is rough. Searching 61 defects again, with three times the random moves, found a lower state at 7 of their 183 stable charges (4%).", "definitions": "Q is the mass-weighted distance along the straight line from the higher charge's minimum (x = 0) to the lower's (x = 1). A charge's relaxation energy is its energy at the other's structure above its own minimum. Its phonon energy is from the cell's curvature along Q about that minimum, and its Huang–Rhys factor counts the phonons in its relaxation. A barrier on the curves is the least classical energy at which the two states meet, with the carrier at its band's edge. Tunnelling or a crossing off the line can make a real activation energy far lower, and a repulsive centre's field adds to it. Marcus's is (released − λ)²/4λ, for the mean relaxation energy λ, where the two are within twofold. A capture is inverted if it releases more than the final charge's relaxation energy. Light's energies are vertical ones, between the level and that band's edge. They're given where they lie in the gap and both charges keep the carrier on the defect, and don't show that it glows. A width is at half height, for a Gaussian. It takes one vibration along the line for all those in the cell, and so is narrower than they would give wherever soft and stiff ones both take part. A cross-section is for direct capture by many phonons alone, into one final structure, and is the coefficient over √(3kT/m), with the density-of-states mass. It leaves out capture through excited or hydrogen-like states, other vibrations, Auger capture and light, so a real one can be far larger. The carrier is taken to be in its band, though many oxides trap holes by themselves. A host's atom between the sites, with an empty site beside it, has sometimes just swung aside by about 1 Å, with its bonds whole. A small v is a vacancy.", "notes_with_values_in_HSE06_unless_they_name_another_method": ["In this host HSE06 traps a hole with no defect, about 0.24 eV from its band's edge. So a defect binds one only by as much as its level is deeper than that.", "Some of these results are doubtful; see the notes after them."], "band_gap_eV": {"HSE06": 4.21, "DD-r²SCAN": 5.54, "HISS": 5.39, "r²SCAN": 3.02}, "level_above_valence_band_eV": {"HSE06": 1.98, "DD-r²SCAN": 2.84, "HISS": 2.68, "r²SCAN": 1.11}, "distance_between_the_minima_u½Å": {"HSE06": 2.5, "DD-r²SCAN": 2.51, "HISS": 2.58, "r²SCAN": 2.38}, "longest_move_of_an_atom_Å": {"HSE06": 0.2, "DD-r²SCAN": 0.2, "HISS": 0.21, "r²SCAN": 0.18}, "part_of_each_relaxation_energy_from_ions_beyond_the_cell_eV": 0.3, "states": [{"charge": 0, "net_spin_μB": 2, "structure_in_HSE06": "One Ge lies between the sites, with 6 O at 1.90 to 1.93 Å. A 4-fold site of Ga is empty, 1.80 Å from the Ge. A 4-fold site of Ga is empty, 1.80 Å from the Ge. The two empty sites are 3.61 Å apart.", "relaxation_is_a_rough_one_from_an_extended_curve_in": "r²SCAN", "relaxation_energy_eV": {"HSE06": 1.26, "DD-r²SCAN": 1.35, "HISS": 1.41, "r²SCAN": 0.99}, "phonon_energy_meV": {"HSE06": 36, "DD-r²SCAN": 37, "HISS": 37, "r²SCAN": 34}, "Huang_Rhys_factor": {"HSE06": 31.0, "DD-r²SCAN": 32.0, "HISS": 34.0, "r²SCAN": 24.0}}, {"charge": -1, "net_spin_μB": 1, "structure_in_HSE06": "One Ge lies between the sites, with 6 O at 1.89 to 1.94 Å. A 4-fold site of Ga is empty, 1.80 Å from the Ge. A 4-fold site of Ga is empty, 1.81 Å from the Ge. The two empty sites are 3.61 Å apart.", "relaxation_energy_eV": {"HSE06": 1.25, "DD-r²SCAN": 1.38, "HISS": 1.43, "r²SCAN": 0.81}, "phonon_energy_meV": {"HSE06": 39, "DD-r²SCAN": 40, "HISS": 40, "r²SCAN": 37}, "Huang_Rhys_factor": {"HSE06": 28.0, "DD-r²SCAN": 31.0, "HISS": 32.0, "r²SCAN": 18.0}}], "electron_capture": {"reaction": "Ge_Ga–v_Ga(0) + e⁻ → Ge_Ga–v_Ga(-1)", "centre": "neutral", "energy_released_eV": {"HSE06": 2.23, "DD-r²SCAN": 2.7, "HISS": 2.72, "r²SCAN": 1.91}, "barrier_rests_on_an_extended_curve_in": "HSE06, DD-r²SCAN and HISS", "Marcus's_barrier_eV": {"HSE06": 0.19, "DD-r²SCAN": 0.33, "HISS": 0.3, "r²SCAN": 0.29}, "emitted_light_eV": {"HSE06": 0.98, "DD-r²SCAN": 1.33, "HISS": 1.28, "r²SCAN": 1.1}, "its_width_at_0_K_eV": {"DD-r²SCAN": 0.59, "HISS": 0.59, "r²SCAN": 0.42}, "absorbed_light_that_frees_the_carrier_eV": {"HSE06": 3.49, "DD-r²SCAN": 4.06, "HISS": 4.12}, "direct_multiphonon_cross_section_at_300_K_cm²": {"HSE06": 1.2e-17, "DD-r²SCAN": 1.8e-19, "HISS": 3.6e-19, "r²SCAN": 9.4e-21}, "its_range_among_the_hybrids_in_decades": 1.8, "in_HSE06": {"coupling_eV_per_u½Å": 0.0098, "coupling_taken_at": "Ge_Ga–v_Ga(-1)", "Sommerfeld_factor_at_300_K": 1.0, "coefficient_at_300_K_cm³_per_s": 2.7e-10, "cross_section_cm²": {"150 K": 6.1e-18, "450 K": 2.3e-17}, "its_activation_energy_near_300_K_eV": 0.04}}, "hole_capture": {"reaction": "Ge_Ga–v_Ga(-1) + h⁺ → Ge_Ga–v_Ga(0)", "centre": "attractive", "energy_released_eV": {"HSE06": 1.98, "DD-r²SCAN": 2.84, "HISS": 2.68, "r²SCAN": 1.11}, "barrier_rests_on_an_extended_curve_in": "HSE06, DD-r²SCAN, HISS and r²SCAN", "barrier_on_the_curves_eV": {"r²SCAN": 0.0}, "Marcus's_barrier_eV": {"HSE06": 0.1, "DD-r²SCAN": 0.4, "HISS": 0.28, "r²SCAN": 0.01}, "emitted_light_eV": {"HSE06": 0.72, "DD-r²SCAN": 1.48, "HISS": 1.27}, "its_width_at_0_K_eV": {"HSE06": 0.55, "DD-r²SCAN": 0.59, "HISS": 0.6}, "absorbed_light_that_frees_the_carrier_eV": {"HSE06": 3.23, "DD-r²SCAN": 4.21, "HISS": 4.11, "r²SCAN": 1.92}, "doubts_on_the_cross_section": "An attractive centre often captures much faster through its hydrogen-like states.", "direct_multiphonon_cross_section_at_300_K_cm²": {"HSE06": 2.2e-15, "DD-r²SCAN": 2.6e-18, "HISS": 4.1e-17}, "its_range_among_the_hybrids_in_decades": 2.9, "in_HSE06": {"coupling_eV_per_u½Å": 0.037, "coupling_taken_at": "Ge_Ga–v_Ga(-1)", "Sommerfeld_factor_at_300_K": 28.0, "coefficient_at_300_K_cm³_per_s": 1.4e-08, "cross_section_cm²": {"150 K": 2.1e-15, "450 K": 2.9e-15}, "its_activation_energy_near_300_K_eV": 0.01}}, "agreement_between_methods": {"the_level_lies": {"in the gap's lower half": "HSE06, HISS and r²SCAN", "in the gap's upper half": "DD-r²SCAN"}, "the_lower_barrier_on_the_curves_is": {"neither, within 0.05 eV or both too high": "HSE06 and HISS", "the electron's": "DD-r²SCAN", "the hole's": "r²SCAN"}, "the_electron's_capture_is": {"inverted": "HSE06, DD-r²SCAN, HISS and r²SCAN"}, "the_hole's_capture_is": {"inverted": "HSE06, DD-r²SCAN, HISS and r²SCAN"}, "range_of_λ_among_the_hybrids_as_percent_of_its_mean": 12}, "atoms_in_HSE06": {"orbital_that_takes_the_carrier": "By Löwdin's projections at x = 0.5 and one k-point, which can make like atoms differ, it has 84% on O7 (mostly p), and 1% on the half of the atoms that is furthest from the defect.", "bonds_and_near_distances_that_change_most_Å_from_0_to_-1": ["Ga2–O9 2.047 → 2.268", "Ga2–O7 1.975 → 1.812", "O7–Ga3 1.976 → 1.819", "Ga3–O12 2.018 → 2.171", "Ga4–O11 2.102 → 2.006", "O7–O2 3.044 → 3.125", "O10–Ga1 2.047 → 1.980", "O7–O4 3.037 → 3.098", "O2–O4 2.745 → 2.780"], "shortest_distances_between_a_vacancy's_neighbours_Å": ["O–O 2.75 → 2.74 (3.04 in the perfect crystal)", "O–O 2.75 → 2.78 (3.04 in the perfect crystal)", "O–O 2.83 → 2.84 (2.96 in the perfect crystal)", "O–O 2.84 → 2.84 (2.96 in the perfect crystal)", "O–O 2.83 → 2.84 (2.96 in the perfect crystal)", "O–O 2.84 → 2.85 (2.96 in the perfect crystal)"], "columns": "atom | place at x = 0, in Å from the defect's middle | move to x = 1, in Å | moments at x = 0 and 1, in μB | Bader charges likewise", "about_those_places": "The cell is periodic, and some of these atoms lie nearer to each other, or to the defect's middle, by their images in the next cell than by these places."}, "curves_in_HSE06": {"columns": "x | Q in u½Å | the cell's energy in eV above its own minimum, of Ge_Ga–v_Ga(0) | of Ge_Ga–v_Ga(-1). Brackets mark a point that the curve leaves out, as one charge's electrons are changing their state there or before it, and a dash one that wasn't obtained.", "points": ["-1.60 | -3.98 | 2.631 | –", "-1.19 | -2.98 | 1.417 | –", "-0.79 | -1.98 | 0.607 | –", "-0.38 | -0.96 | 0.140 | (1.107)", "0.00 | 0.00 | 0.000 | (0.954)", "0.25 | 0.62 | 0.060 | 0.584", "0.50 | 1.25 | 0.239 | 0.267", "0.75 | 1.87 | 0.539 | 0.069", "1.00 | 2.50 | 0.959 | 0.000", "1.36 | 3.39 | (1.734) | 0.154", "1.70 | 4.25 | (2.406) | 0.619", "2.04 | 5.09 | – | 1.422", "2.38 | 5.93 | – | 2.626"]}, "host_crystal": {"primitive_cell_Å": ["0.0000 3.0398 0.0000", "-1.3888 0.0000 5.6410", "6.1283 -1.5199 0.0022"], "supercell_matrix": [[-2, -2, -1], [-4, 1, 0], [1, -1, -2]], "nearest_image_Å": 12.6, "means_over_directions_in_r²SCAN": {"optical_permittivity": 3.78, "static_permittivity": 11.0, "mean_longitudinal_optical_phonon_meV": 80}, "masses_of_one_band_and_valley_in_HSE06": {"electron": {"density_of_states": 0.27, "harmonic_mean": 0.27}, "hole": {"density_of_states": 3.7, "harmonic_mean": 3.6}}}, "notes_on_the_results": {"notes_with_values_in_HSE06_unless_they_name_another_method": ["In Ge_Ga–v_Ga(0), Ge has left its site.", "Ge_Ga–v_Ga(0) is never the lowest charge (a negative U), by at least 0.02 eV: +1 and -2 are equal at 1.60 eV from the valence band's edge.", "This Ge_Ga–v_Ga(-1) lies 0.35 eV above the lowest that was found at that charge, and so is metastable. The level between the two charges' lowest states is at 1.62 eV from the valence band's edge.", "In Ge_Ga–v_Ga(-1), Ge has left its site.", "Ge_Ga–v_Ga(-1) is never the lowest charge (a negative U), by at least 0.05 eV: +1 and -2 are equal at 1.60 eV from the valence band's edge.", "In HSE06 the carrier changes its orbital on the defect between the minima. The curves keep to one orbital, so barriers beyond that change are less sure."]}, "run_times": ["HSE06 relaxation and search for lower electronic states in our DFT code, 4 runs (169 atoms): 31 to 54 s each on one H100.", "HSE06 in our DFT code: both charges' relaxations, the points of both curves, and the searches for lower electronic states (169 atoms): 293 s on one H100.", "HSE06 relaxation of the perfect supercell, and band edges in the primitive cell, in our DFT code (170 atoms): 19 s on one H200.", "HSE06 electron–phonon couplings with the band edges in our DFT code (169 atoms): 218 s on one H100.", "DD-r²SCAN in our DFT code: both charges' relaxations, the points of both curves, and the searches for lower electronic states (169 atoms): 432 s on one H100.", "DD-r²SCAN relaxation of the perfect supercell, and band edges in the primitive cell, in our DFT code (170 atoms): 17 s on one H200.", "HISS in our DFT code: both charges' relaxations, the points of both curves, and the searches for lower electronic states (169 atoms): 416 s on one H100.", "HISS relaxation of the perfect supercell, and band edges in the primitive cell, in our DFT code (170 atoms): 51 s on one H200.", "r²SCAN in our DFT code: both charges' relaxations, the points of both curves, and the searches for lower electronic states (169 atoms): 1,362 s on 32 vCPUs (AMD EPYC 9755).", "r²SCAN relaxation of the perfect supercell, and band edges in the primitive cell, in our DFT code (170 atoms): 20 s on 32 vCPUs (AMD EPYC)."]}